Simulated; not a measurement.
{"formula": "SrTiO3", "space_group": "Imma", "property": "point defect", "of": {"defect": "interstitial Ti"}, "method": {"name": "DD-RSH-CAM supercell at one k-point, with the atoms held where r²SCAN left them after a search in PBEsol, and corrected for its size", "program": "Our DFT code for the hybrid's energies, with VASP 6.6.1 for the search and the defect's orbitals, our DFT code for the band gap and the permittivities, and pydefect 0.10.1 for the correction", "known_error": "This sort of defect wasn't checked systematically, but donors' levels deeper than 0.1 eV were 0.4 eV from measured ones on average, and anion vacancies' 0.2 eV. Those checks against measurement, and any on this hybrid's levels in the notes, took its energies from VASP, and weren't repeated with our DFT code's, which are used here."}, "notes": ["Charges from +4 to +2 were calculated, in a supercell of 60 atoms whose images lie 9.6 Å apart. There, at one mean-value k-point, away from Γ, VASP relaxed eight defect structures with PBEsol, and then, with r²SCAN, the best at each charge that the defect held. A relaxation stops, often at its first step in the second functional, once it is predicted to gain under 4 meV more in the first or 8 meV in the second, and that gain is counted. One that runs out of steps may have up to 50 meV left. The size correction (after Kumagai and Oba) uses a static permittivity taken as over 200. In our DFT code's perturbation theory with r²SCAN a polar vibration is imaginary, at 91i cm⁻¹, so the crystal has no static permittivity of its own, and that vibration is taken as real and very soft.", "Where Ti has a partly filled d or f shell, its levels are less sure, since its structures and spins come from semilocal functionals, and a hybrid too can misplace such a shell.", "Each charge's spin was chosen at a k-point that splits degenerate levels, and in PBEsol unless another came close there, so a higher one may be the true one. Only its likeliest places were calculated, so a lower one may have been missed. Only the nearest neighbours are listed, so longer bonds may be left out.", "The remaining notes are on the crystal's structure and ground state.", "The gap in r²SCAN is typically 20 to 30% too narrow, by our tests."], "caution": "Some of these results are doubtful; see the notes after them.", "structure": {"cell": {"a": 5.522, "b": 7.805, "c": 5.53}, "sites": [["Sr", "4e", 0, 0.25, 0.5003], ["Ti", "4a", 0, 0, 0], ["O", "4e", 0, 0.25, 0.0228], ["O", "8g", 0.25, 0.5115, 0.25]], "relaxed_in": "r²SCAN", "starting_structure": "a calculated one from the Open Quantum Materials Database"}, "values": {"host_band_gap_eV": 4.31, "stable_charges": null, "transition_levels": [{"charges": "+4/+3", "above_valence_band_eV": 2.86, "below_conduction_band_eV": 1.45}, {"charges": "+3/+2", "above_valence_band_eV": null, "below_conduction_band_eV": null}, {"charges": "+2/+1", "above_valence_band_eV": null, "below_conduction_band_eV": null}, {"charges": "+1/0", "above_valence_band_eV": null, "below_conduction_band_eV": null}]}, "ground_state": {"method": "r²SCAN", "program": "our DFT code", "energy_above_hull_meV_per_atom": 0, "magnetic_order": "none"}, "notes_on_the_results": {"notes": ["By its imaginary polar vibration the perfect crystal would distort at 0 K, and these numbers are for the undistorted form.", "VASP then ran DD-RSH-CAM on four of the defect's structures and on the perfect cell, with the atoms held. Those are the states that were stable in r²SCAN or might become so, with any other spin that lay lowest in PBEsol but that neither of the two could hold, and the hybrid hasn't tested any other charge. The valence-band top is the perfect cell's highest level, moved by r²SCAN's step from its k-point to the true top, and the gap of 4.3 eV is DD-RSH-CAM's by our DFT code. DD-RSH-CAM's share of exact exchange falls from 100% at short range to 18% at long range, which is the inverse of the crystal's electronic permittivity, and is half way between at 0.3 Å. Where a band edge is made of d levels whose shell isn't full, DD-RSH-CAM's gap can be far too wide: by 1 to 3 eV in the monoxides from MnO to NiO (Liu et al., 2020, J. Phys.: Condens. Matter 32, 015502). In our tests it is 0.7 eV too wide in TiO₂, whose shell is empty, and in LiCoO₂, whose cobalt has no moment, it is 6.5 eV where HSE06 gives 4.2. Our DFT code then ran each of VASP's DD-RSH-CAM supercells again, with its own PAW files, starting from VASP's spins, and sought no other spin. The hybrid's energies and forces, the potentials for its size corrections and the perfect cell's levels are all our DFT code's. VASP's runs give only the shapes and heights of the defect's orbitals, which decide whether a state counts, and the atoms' shares of the spin.", "A carrier that is widely spread in r²SCAN isn't shown to be localised in the hybrid. In so small a cell its exchange with itself and the size correction then make its level too deep, so that isn't settled.", "As the Fermi level rises through the gap, the defect's charge seems to go from +4 to +3, then +2, then +1, then 0. (+4/+3) lies 2.86 eV above the valence-band top and 1.45 eV below the conduction-band bottom. (+3/+2) isn't settled, and came out 4.28 eV above the valence-band top and 0.03 eV below the conduction-band bottom. (+2/+1) isn't settled: at a charge of +1, its electron might trap itself in so polar a crystal, and no distortion that would trap it was calculated. (+1/0) isn't settled: at a charge of +1, its electron might trap itself in so polar a crystal, and no distortion that would trap it was calculated. It isn't known whether the defect can turn negative.", "Counting from the valence-band top, the study from r²SCAN's energies, in HSE06's gap of 3.4 eV, has (+4/+3) at 2.64 eV; (+3/+2) not settled; (+2/+1) not settled; (+1/0) not settled. That puts (+4/+3) 0.75 eV below HSE06's conduction-band bottom. That study's energy at a charge of +3 isn't plain r²SCAN's, whose self-interaction tends to spread a carrier. The trapped electron's energy is taken from its orbital, as calculated in the same structure without that carrier. Not all of that study's levels are settled. That study's figures are by VASP.", "At a charge of +4, it has 5 O at 1.81 to 2.02 Å, and one O atom has moved 0.8 Å towards it. At a charge of +3, with one unpaired electron and 85% of the atoms' spin on one Ti, it has 5 O at 1.88 to 2.15 Å, and one Sr atom has moved 0.8 Å away from it. At a charge of +2, it has 4 O at 1.92 Å.", "At a charge of +4, DD-RSH-CAM leaves a force of 1.0 eV/Å, net of any in the perfect cell, on an atom, so that state might gain up to some tenths of an eV by relaxing. With self-interaction taken out, the study in r²SCAN traps an electron 0.75 eV from the conduction-band bottom, at a charge of +3. Methods can differ by half an eV or more on such a carrier, even on one structure.", "The remaining notes are on the crystal's structure and ground state.", "The crystal's relaxation began in space group Pnma with 20 atoms in the primitive cell, and ended within 0.03 Å of the higher symmetry of space group Imma."]}, "run_times": {"this_property": ["Our DFT code, r²SCAN DFPT permittivity and Born charges with their ground state (10 atoms, 5×5×5 k-mesh, further k-points of its own for the field's response): 9 s on 16 vCPUs (AMD EPYC).", "Our DFT code, RPA@r²SCAN dielectric matrix at one q-point with its ground state (10 atoms, 4 k-points, 1,070 empty bands, 150 eV screening cutoff): 7 s on 16 vCPUs (AMD EPYC).", "Our DFT code, DD-RSH-CAM single point (10 atoms, 4×4×4 k-mesh): 22 s on 16 vCPUs (Intel Xeon).", "Our DFT code, DD-RSH-CAM's screened stand-in single point with band energies (10 atoms, 4×4×4 k-mesh, bands at 4 k-points): 49 s on 16 vCPUs (Intel Xeon).", "Our DFT code, r²SCAN single point, 2 runs (10 atoms): 5 s (4×4×4 k-mesh) and 11 s (300 k-points) on 4 vCPUs (Intel Xeon).", "Our DFT code, HSE06 single point with band energies (10 atoms, 4×4×4 k-mesh, bands at 4 k-points): 26 s on 16 vCPUs (Intel Xeon).", "Our DFT code, r²SCAN single point with band energies (10 atoms, 6×6×6 k-mesh, bands at 4 k-points): 8 s on 4 vCPUs (Intel Xeon).", "Our DFT code, r²SCAN DFPT Γ-point phonons, permittivity and Born charges with their ground state (10 atoms, 5×5×5 k-mesh, further k-points of its own for the field's response): 18 s on 16 vCPUs (AMD EPYC).", "pydefect, finite-size charge corrections, 25 runs: 2 to 4 s each on 4 vCPUs, summing to 63 s.", "Our DFT code, DD-RSH-CAM single point of a supercell, 5 runs (1 k-point): from 97 s (61 atoms) to 12 min (61 atoms, spin-polarised) on 4 vCPUs (Intel Xeon), summing to 29 min.", "Its runs, timed or not, include those on the perfect crystal, and the semilocal search for the defect's structures."]}}